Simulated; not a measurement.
{"formula": "SmScO3", "space_group": "Pnma", "property": "the gap's shift by zero-point motion and by warming, and its slope", "method": {"name": "the gap with temperature, starting from the crystal as relaxed in r²SCAN", "program": "VASP 6.6.1; our DFT code; the learned potential PET-OMat", "settings": {"functional": "r2SCAN"}, "run_in": "r²SCAN", "in_general": "Second-order perturbation theory (Allen, Heine and Cardona, non-adiabatic) shifts the ground state's band edges by PBEsol's or r²SCAN's harmonic phonons, corrected for long polar waves. Thermal expansion comes from a learned potential, which relaxes the crystal itself, and its effect from the ground state's method. Anharmonicity, spin–orbit coupling and excitons are omitted. PBE's zero-point shifts mostly lie within 25% of measured ones (Miglio and others, 2020), and slopes are usually too gentle. A run that names no functional takes r²SCAN where the tool allows that for the crystal, and otherwise PBEsol. In our tests on 15 crystals, r²SCAN's zero-point shifts were 40% over measured ones at the median. PBEsol's shifts are ABINIT's or Quantum ESPRESSO 7.5's, with our own pseudopotentials. r²SCAN's are VASP's, from displaced supercells. Our scripts join the sums and work out α, the expansion, supercells' force constants and, outside ABINIT, the longest waves.", "caveats": ["Its expansion is a learned potential's. Such potentials' expansions are typically 10 to 20% off measurement, and they often err on which axis expands more.", "Our PAW files hold the 4f electrons of Sm in the core, as those of a trivalent ion, so its 4f moments and levels are left out unless a method treats that shell by name."]}, "caution": "Some of these results are doubtful; see the notes after them.", "values": {"zero-point_shift_of_the_gap_with_r²SCAN's_phonons_in_meV": null, "shift_of_the_gap_at_300_K_from_the_static_crystal's_with_r²SCAN's_phonons_in_meV": null, "change_of_the_gap_with_temperature_near_300_K_with_r²SCAN's_phonons_in_meV/K": null, "change_of_the_gap_with_temperature_near_300_K_at_a_fixed_lattice_with_r²SCAN's_phonons_in_meV/K": -0.66, "zero-point_shift_of_the_gap_at_a_fixed_lattice_with_r²SCAN's_phonons_in_meV": -521, "shift_of_the_gap_at_300_K_at_a_fixed_lattice_with_r²SCAN's_phonons_in_meV": -626, "band_gap_at_300_K_with_r²SCAN's_phonons_in_eV": null, "Fröhlich_coupling_α_of_the_more_strongly_coupled_carrier_with_r²SCAN's_phonons": 4.2}, "structure": {"cell": {"a": 5.774, "b": 7.966, "c": 5.513}, "sites": [["Sm", "4c", 0.0603, 0.25, 0.4825], ["Sc", "4a", 0, 0, 0], ["O", "4c", 0.4542, 0.25, 0.6167], ["O", "8d", 0.1971, 0.5612, 0.6952]], "relaxed_in": "r²SCAN", "starting_structure": "a measured one from the Crystallography Open Database"}, "notes_on_the_results": {"notes": ["The gap with temperature, by the non-adiabatic theory of Allen, Heine and Cardona in VASP, with r²SCAN's electrons and harmonic phonons in the ground state's own cell. Between the ground state's band edges this calculation has a gap of 5.00 eV.", "At a fixed lattice, zero-point motion moves the valence edge (at Γ) by +235 meV and the conduction edge (at Γ) by −286, and so the gap by −521. At 300 K these are +280, −346 and −626 meV.", "For comparison, the long-range field of polar phonons alone would bind a hole by 241 meV (α = 3.4, with ⟨√m⟩² = 1.8 electron masses), and an electron by 296 meV (α = 4.2, with ⟨√m⟩² = 2.7 electron masses). That is Fröhlich's αħω, with ε∞ = 4.5, ε₀ = 23.3 and a mean polar phonon of 71 meV. The Born charges and ε∞ are by perturbation theory in our DFT code, with r²SCAN.", "The phonons' mean energy is 41 meV. The atoms' root mean square displacements along one axis at 0 and 300 K are, in pm: O 5.6 and 8.0; Sc 3.8 and 6.1; Sm 3.2 and 6.9.", "The thermal expansion is by the quasi-harmonic approximation to first order, in the learned potential PET-OMat, on a structure that the potential relaxed and DFT didn't. Put on the ground state's own cell, it changes the volume by +0.67% at 0 K and +1.07% at 300 K, by which temperature it has changed a by +0.32%, b by +0.31% and c by +0.44%. In r²SCAN that moves the gap by −18 and −33 meV, with a slope of −0.079 meV/K near 300 K. Such potentials' expansions are typically 10 to 20% off measurement, and they often err on which axis expands more. No other learned potential that this tool uses knows all its elements, to check that by.", "At a fixed lattice, the gap changes by −0.660 meV/K near 300 K. With the expansion's −18 and −33 meV, its shifts at 0 and 300 K would be −539 and −659 meV, with a slope of −0.739 meV/K, but those totals count as no value.", "The phonons were calculated in one supercell, of 80 atoms and with one wave vector for its electrons, and interpolated to a mesh of 14×10×14, with a correction for longer polar waves. Halving that mesh moves the shifts at 0 and 300 K by 9 and 10 meV, and the slope by 0.04 meV/K. The sum's broadening, of 20 meV, makes the polar phonons' part of the slope a tenth or two too steep."]}, "run_times": {"this_calculation": ["Our DFT code, r²SCAN single point, 5 runs (20 atoms): from 7 s (36 k-points) to 11 s (150 k-points) on 4 vCPUs, summing to 51 s.", "Our DFT code, r²SCAN DFPT permittivity and Born charges with their ground state (20 atoms, 36 k-points, 144-point k-mesh for the field's response in a reduced basis): 9.2 min on 4 vCPUs (Intel Xeon Platinum 8488C).", "The learned potential PET-OMat, relaxation, and quasi-harmonic phonons in supercells (20-atom unit cell): 3.8 min on 4 vCPUs (Intel Xeon).", "Our DFT code, r²SCAN single point with band energies, 4 runs (20 atoms, 36 k-points, bands at 47 k-points): 6 to 8 s each on 16 vCPUs (AMD EPYC), summing to 27 s."]}}